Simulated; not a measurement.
{"formula": "La2Cu3Si3", "space_group": "Amm2", "property": "relaxed structure and formation energy", "method": {"name": "r²SCAN", "program": "dft", "known_error": "On alloys and other crystals with few anions or none in our tests, it missed measured formation enthalpies by 0.05 eV per atom and volumes by 1.5% on average. Its competing phases and elements may have used any of our builds. Put on one zero, their energies agreed within 0.13 meV per atom in nine of ten, but about one magnetic run in fifty ended in another state."}, "notes": ["A learned potential took the relaxation's first steps, and DFT finished it. No distortion of lower symmetry was looked for, except any that an order of spins or orbitals brings, so the crystal may be unstable against one.", "The hull is built from a list of measured and predicted phases of these elements, in the same method. Most of those were relaxed by a learned potential and then loosely by DFT, which in a few left the potential's cell as it was.", "In our tests the cohesive energies of 22 transition metals missed by 0.4 eV per atom on average, and a compound carries its elements' errors in proportion.", "The states at the Fermi level are averaged over about 0.1 eV.", "A label such as La1 counts that element's sites, in the structure's order.", "The formation energy is relative to double hcp La, fcc Cu and diamond Si.", "Our list of phases has no other structure of this formula, so none was compared."], "structure": {"cell": {"a": 4.168, "b": 4.218, "c": 16.996}, "sites": [["La", "2a", 0, 0, 0], ["La", "2b", 0.5, 0, 0.2209], ["Cu", "2a", 0, 0, 0.3614], ["Cu", "2a", 0, 0, 0.644], ["Cu", "2b", 0.5, 0, 0.8606], ["Si", "2a", 0, 0, 0.7857], ["Si", "2b", 0.5, 0, 0.4347], ["Si", "2b", 0.5, 0, 0.5775]], "relaxed_in": "r²SCAN", "before_relaxation": {"source": "a guess, made by putting other elements into another crystal's structure, and relaxing or resizing it with learned potentials", "space_group": "Amm2", "cell": {"a": 4.174, "b": 4.185, "c": 17.09}, "sites": [["La", "2a", 0, 0, 0], ["La", "2b", 0.5, 0, 0.2177], ["Cu", "2a", 0, 0, 0.3603], ["Cu", "2a", 0, 0, 0.6416], ["Cu", "2b", 0.5, 0, 0.8595], ["Si", "2a", 0, 0, 0.7834], ["Si", "2b", 0.5, 0, 0.4334], ["Si", "2b", 0.5, 0, 0.5748]]}}, "values": {"formation_energy_eV_per_atom": -0.638, "energy_above_hull_meV_per_atom": 3, "cohesive_energy_eV_per_atom": 4.83, "band_gap_eV": 0.0, "states_at_fermi_level_per_eV_per_atom": 0.35, "unenhanced_sommerfeld_coefficient_mJ_per_K2_per_mol_of_atoms": 0.82, "density_g_per_cm3": 6.14, "volume_Å3_per_atom": 18.68, "magnetic_order": "none", "dimensions_of_bonding": 3, "is_polar": true, "nearest_neighbours_Å": {"Cu–Si": 2.37, "Si–Si": 2.43, "La–Cu": 3.15, "La–Si": 3.16}, "neighbours": {"La1": "6 Cu (2 at 3.15, 2 at 3.16 and 2 at 3.23 Å) and 8 Si (4 at 3.17 and 4 at 3.24 Å) [1 more Si at 3.64 Å]", "La2": "6 Si (4 at 3.16 and 2 at 3.22 Å) and 8 Cu (2 at 3.17, 2 at 3.18 and 4 at 3.24 Å) [1 more Si at 3.63 Å]", "Cu1 and Cu3": "4 Si at 2.43 to 2.47 Å, 4 Cu at 2.97 Å and 4 La at 3.15 to 3.18 Å", "Cu2": "3 Si (2 at 2.37 and 1 at 2.41 Å) and 6 La (2 at 3.23 and 4 at 3.24 Å)", "Si1": "5 Cu (1 at 2.41, 2 at 2.44 and 2 at 2.47 Å) and 4 La at 3.16 Å [1 more La at 3.64 Å]", "Si2": "1 Si at 2.43 Å, 4 Cu (2 at 2.43 and 2 at 2.46 Å) and 4 La at 3.17 Å [1 more La at 3.63 Å]", "Si3": "2 Cu at 2.37 Å, 1 Si at 2.43 Å and 6 La (2 at 3.22 and 4 at 3.24 Å)"}, "lowest_mixture_of_other_formulas": [{"formula": "La3Cu4Si4", "space_group": "Immm", "share_of_atoms": 0.688, "formation_energy_eV_per_atom": -0.652, "structure_is_from": "Alexandria"}, {"formula": "LaCu2Si2", "space_group": "I4/mmm", "share_of_atoms": 0.312, "formation_energy_eV_per_atom": -0.615, "structure_is_from": "the Materials Project"}], "energy_above_that_mixture_meV_per_atom": 3}, "notes_on_the_results": {"notes": ["The relaxed crystal is itself among the listed phases, one built by analogy with a form of Nd₂Rh₂CuSi₃.", "No lower state came from starting with parallel or opposed spins."]}, "run_times": {"relaxation_and_ground_state": ["The learned potential PET-MAD, first guess at the structure, which DFT may not use (8 atoms): 11 s on 4 vCPUs (Intel Xeon).", "r²SCAN single point, 8 runs (8 atoms): from 11 s (280 k-points, light settings) to 29 s (576 k-points) on 4 vCPUs (AMD EPYC), summing to 2.7 min.", "r²SCAN single point, 4 runs (16 atoms, spin-polarised, light settings): from 20 s to 37 s (both of those: 144 k-points) on 16 vCPUs (AMD EPYC), summing to 1.7 min.", "r²SCAN relaxation (8 atoms, 270 k-points, 5 steps): 11 s on 16 vCPUs (AMD EPYC).", "r²SCAN single point with band energies (8 atoms, 320 k-points, bands at 258 k-points): 14 s on 16 vCPUs (AMD EPYC).", "Together these used 46 vCPU-minutes."]}}